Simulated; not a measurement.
{"material": "amorphous Nd₀.₇P₀.₃O₁.₈ on GaN", "family": "amorphous insulators on GaN and silicon carbide", "design": {"channel": "GaN", "host": "Nd", "guest": "P", "share": 0.3, "nitrogen": 0}, "what": "one periodic stack of amorphous Nd₀.₇P₀.₃O₁.₈ and GaN(0001), with two interfaces", "formula": "Ga120Nd25H18N120O74P11", "method": "Quenched from the melt with the learned potential PET-MAD, and partly relaxed in r²SCAN (our DFT code) with the channel's inner planes held. The barriers use this stack's line-up, HSE06 edges for the channel, and dielectric-dependent PBE0 edges for the vibrating glass. The channel is two mirrored halves, whose backs are capped with hydrogen and face each other across a gap.", "check_against_measurements": {"summary": "Barriers for holes were compared with 18 photoemission values from three groups, mostly of simple oxides on GaN. A change of insulator within one group's values was 0.63 eV off, against 1.03 eV for predicting no change, but among the metal oxides alone it was hardly better than predicting no change. Barriers for electrons failed the same check (1.6 eV off, no better than no change), and oxynitrides, the interface's own dipole and the other properties are unchecked.", "properties": {"barrier for holes": {"bar": "missed, with an error in a change of 0.63 eV, where 0.5 was allowed and predicting no change gives 1.03", "least_change_taken_as_resolved": "0.65 eV"}}, "failed": {"barrier for electrons": "an error in a change of 1.63 eV, against a bar of 0.50 and 1.60 for predicting no change"}}, "known_limit": "Against 12 measured cases on GaN and SiC, ten of this method's conduction edges were within about 0.8 eV, as often high as low. MgO's was about 3 eV too low, and that of an oxide of Al and Ti 1.5 eV too high. So a change in the barrier for electrons between insulators was no better than predicting none. Where our DFT code holds a lanthanide's 4f shell in the core, it uses pslibrary's PAW files with an added f projector. That projector was set by agreement with VASP, so a repeat in VASP isn't wholly independent.", "caveats": ["The learned potential treated Nd as La. DFT has Nd with its 4f shell in the core, so the edges leave out any 4f levels.", "By our own rule, a cell is partly crystallised if its cations' strongest Bragg peak is over half a perfect crystal's. Glassy ones have 0.15 to 0.4 of it, and some lie between.", "The hybrid's gaps of these glasses can miss those of real films by about 2 eV either way. Silica's is 9.9 eV against a measured 8.9 (Afanas'ev and Stesmans, 2000), and MgO's barriers on GaN are 2.3 eV for holes and 0.1 for electrons, against a measured 1.2 and 2.8 (Supardan and colleagues, 2019)."], "quench_ps": 13.8, "partly_crystallised": false, "strongest_bragg_peak_of_the_cations": 0.244, "barriers_ev": {"electrons": 1.383, "holes": 1.826}, "r2scan_gap_at_one_k_point_ev": 2.393, "largest_force_left_ev_angstrom": 0.167, "structure_from_learned_potential": {"lattice_angstrom": [[9.567, 5.524, 0.0], [-9.567, 5.524, 0.0], [0.0, 0.0, 46.744]], "sites_fractional": [["Ga", 0.9958, 0.4945, 0.6017], ["Ga", 0.1649, 0.8283, 0.6025], ["Ga", 0.9987, 0.0046, 0.5997], ["Ga", 0.1701, 0.3377, 0.6009], ["Ga", 0.3373, 0.6699, 0.6021], ["Ga", 0.3316, 0.1677, 0.5972], ["Ga", 0.5034, 0.5012, 0.6011], ["Ga", 0.6733, 0.8312, 0.5982], ["Ga", 0.4967, 0.0046, 0.5973], ["Ga", 0.6634, 0.332, 0.5945], ["Ga", 0.8319, 0.6653, 0.6007], ["Ga", 0.8249, 0.159, 0.6011], ["N", 0.1653, 0.6623, 0.5879], ["N", 0.327, 0.9966, 0.5862], ["N", 0.1673, 0.1704, 0.5862], ["N", 0.3366, 0.5043, 0.5873], ["N", 0.5027, 0.838, 0.5875], ["N", 0.497, 0.3338, 0.5845], ["N", 0.6675, 0.6629, 0.5855], ["N", 0.8335, 0.001, 0.5851], ["N", 0.6653, 0.1649, 0.5848], ["N", 0.8339, 0.4993, 0.5863], ["N", 0.0006, 0.8346, 0.5877], ["N", 0.9965, 0.3282, 0.5879], ["Ga", 0.1666, 0.666, 0.5457], ["Ga", 0.3315, 0.9987, 0.5443], ["Ga", 0.1662, 0.1674, 0.5445], ["Ga", 0.334, 0.5008, 0.5454], ["Ga", 0.5, 0.8331, 0.5449], ["Ga", 0.499, 0.3342, 0.5435], ["Ga", 0.6668, 0.6654, 0.5444], ["Ga", 0.8337, 0.0006, 0.5442], ["Ga", 0.6674, 0.1658, 0.5435], ["Ga", 0.835, 0.5013, 0.5444], ["Ga", 0.0003, 0.8336, 0.5455], ["Ga", 0.9995, 0.3326, 0.5456], ["N", 0.0, 0.5, 0.531], ["N", 0.1667, 0.8333, 0.531], ["N", 0.0, 0.0, 0.531], ["N", 0.1667, 0.3333, 0.531], ["N", 0.3333, 0.6667, 0.531], ["N", 0.3333, 0.1667, 0.531], ["N", 0.5, 0.5, 0.531], ["N", 0.6667, 0.8333, 0.531], ["N", 0.5, 0.0, 0.531], ["N", 0.6667, 0.3333, 0.531], ["N", 0.8333, 0.6667, 0.531], ["N", 0.8333, 0.1667, 0.531], ["Ga", 0.0, 0.5, 0.4891], ["Ga", 0.1667, 0.8333, 0.4891], ["Ga", 0.0, 0.0, 0.4891], ["Ga", 0.1667, 0.3333, 0.4891], ["Ga", 0.3333, 0.6667, 0.4891], ["Ga", 0.3333, 0.1667, 0.4891], ["Ga", 0.5, 0.5, 0.4891], ["Ga", 0.6667, 0.8333, 0.4891], ["Ga", 0.5, 0.0, 0.4891], ["Ga", 0.6667, 0.3333, 0.4891], ["Ga", 0.8333, 0.6667, 0.4891], ["Ga", 0.8333, 0.1667, 0.4891], ["N", 0.1667, 0.6667, 0.4754], ["N", 0.3333, 1.0, 0.4754], ["N", 0.1667, 0.1667, 0.4754], ["N", 0.3333, 0.5, 0.4754], ["N", 0.5, 0.8333, 0.4754], ["N", 0.5, 0.3333, 0.4754], ["N", 0.6667, 0.6667, 0.4754], ["N", 0.8333, 1.0, 0.4754], ["N", 0.6667, 0.1667, 0.4754], ["N", 0.8333, 0.5, 0.4754], ["N", 0.0, 0.8333, 0.4754], ["N", 1.0, 0.3333, 0.4754], ["Ga", 0.1667, 0.6667, 0.4336], ["Ga", 0.3333, 1.0, 0.4336], ["Ga", 0.1667, 0.1667, 0.4336], ["Ga", 0.3333, 0.5, 0.4336], ["Ga", 0.5, 0.8333, 0.4336], ["Ga", 0.5, 0.3333, 0.4336], ["Ga", 0.6667, 0.6667, 0.4336], ["Ga", 0.8333, 1.0, 0.4336], ["Ga", 0.6667, 0.1667, 0.4336], ["Ga", 0.8333, 0.5, 0.4336], ["Ga", 0.0, 0.8333, 0.4336], ["Ga", 1.0, 0.3333, 0.4336], ["N", 0.0, 0.5, 0.4199], ["N", 0.1667, 0.8333, 0.4199], ["N", 0.0, 0.0, 0.4199], ["N", 0.1667, 0.3333, 0.4199], ["N", 0.3333, 0.6667, 0.4199], ["N", 0.3333, 0.1667, 0.4199], ["N", 0.5, 0.5, 0.4199], ["N", 0.6667, 0.8333, 0.4199], ["N", 0.5, 0.0, 0.4199], ["N", 0.6667, 0.3333, 0.4199], ["N", 0.8333, 0.6667, 0.4199], ["N", 0.8333, 0.1667, 0.4199], ["Ga", 0.0, 0.5, 0.378], ["Ga", 0.1667, 0.8333, 0.378], ["Ga", 0.0, 0.0, 0.378], ["Ga", 0.1667, 0.3333, 0.378], ["Ga", 0.3333, 0.6667, 0.378], ["Ga", 0.3333, 0.1667, 0.378], ["Ga", 0.5, 0.5, 0.378], ["Ga", 0.6667, 0.8333, 0.378], ["Ga", 0.5, 0.0, 0.378], ["Ga", 0.6667, 0.3333, 0.378], ["Ga", 0.8333, 0.6667, 0.378], ["Ga", 0.8333, 0.1667, 0.378], ["N", 0.1667, 0.6667, 0.3643], ["N", 0.3333, 1.0, 0.3643], ["N", 0.1667, 0.1667, 0.3643], ["N", 0.3333, 0.5, 0.3643], ["N", 0.5, 0.8333, 0.3643], ["N", 0.5, 0.3333, 0.3643], ["N", 0.6667, 0.6667, 0.3643], ["N", 0.8333, 1.0, 0.3643], ["N", 0.6667, 0.1667, 0.3643], ["N", 0.8333, 0.5, 0.3643], ["N", 0.0, 0.8333, 0.3643], ["N", 1.0, 0.3333, 0.3643], ["H", 0.3333, 1.0, 0.3425], ["H", 0.1667, 0.1667, 0.3425], ["H", 0.3333, 0.5, 0.3425], ["H", 0.5, 0.8333, 0.3425], ["H", 0.6667, 0.6667, 0.3425], ["H", 0.6667, 0.1667, 0.3425], ["H", 0.8333, 0.5, 0.3425], ["H", 0.0, 0.8333, 0.3425], ["H", 1.0, 0.3333, 0.3425], ["Ga", 0.0007, 0.4995, 0.9995], ["Ga", 0.1667, 0.8301, 0.9988], ["Ga", 0.9998, 0.002, 0.9992], ["Ga", 0.1673, 0.3332, 0.9987], ["Ga", 0.3373, 0.664, 0.0008], ["Ga", 0.3342, 0.1672, 0.9984], ["Ga", 0.5017, 0.501, 0.9987], ["Ga", 0.6669, 0.8306, 0.0055], ["Ga", 0.5005, 0.9957, 0.004], ["Ga", 0.6676, 0.3336, 0.0008], ["Ga", 0.8346, 0.6701, 0.9984], ["Ga", 0.8295, 0.1609, 0.0035], ["N", 0.168, 0.6648, 0.0135], ["N", 0.3336, 0.9994, 0.0127], ["N", 0.1685, 0.1675, 0.0129], ["N", 0.3337, 0.4955, 0.0138], ["N", 0.5, 0.8311, 0.0161], ["N", 0.4999, 0.3333, 0.0132], ["N", 0.6673, 0.6638, 0.0142], ["N", 0.8344, 0.9987, 0.0156], ["N", 0.6656, 0.1655, 0.0151], ["N", 0.8351, 0.5029, 0.0131], ["N", 0.0018, 0.8345, 0.0129], ["N", 0.998, 0.3299, 0.013], ["Ga", 0.1669, 0.6667, 0.0552], ["Ga", 0.3322, 0.0001, 0.0553], ["Ga", 0.1672, 0.1671, 0.0549], ["Ga", 0.3336, 0.499, 0.0553], ["Ga", 0.4991, 0.8324, 0.0571], ["Ga", 0.4995, 0.3333, 0.055], ["Ga", 0.6668, 0.6646, 0.0559], ["Ga", 0.8348, 0.0002, 0.0568], ["Ga", 0.6667, 0.1672, 0.0566], ["Ga", 0.8341, 0.5011, 0.055], ["Ga", 0.0001, 0.8333, 0.0548], ["Ga", 0.0009, 0.3338, 0.0554], ["N", 0.0, 0.5, 0.0693], ["N", 0.1667, 0.8333, 0.0693], ["N", 0.0, 0.0, 0.0693], ["N", 0.1667, 0.3333, 0.0693], ["N", 0.3333, 0.6667, 0.0693], ["N", 0.3333, 0.1667, 0.0693], ["N", 0.5, 0.5, 0.0693], ["N", 0.6667, 0.8333, 0.0693], ["N", 0.5, 0.0, 0.0693], ["N", 0.6667, 0.3333, 0.0693], ["N", 0.8333, 0.6667, 0.0693], ["N", 0.8333, 0.1667, 0.0693], ["Ga", 0.0, 0.5, 0.1111], ["Ga", 0.1667, 0.8333, 0.1111], ["Ga", 0.0, 0.0, 0.1111], ["Ga", 0.1667, 0.3333, 0.1111], ["Ga", 0.3333, 0.6667, 0.1111], ["Ga", 0.3333, 0.1667, 0.1111], ["Ga", 0.5, 0.5, 0.1111], ["Ga", 0.6667, 0.8333, 0.1111], ["Ga", 0.5, 0.0, 0.1111], ["Ga", 0.6667, 0.3333, 0.1111], ["Ga", 0.8333, 0.6667, 0.1111], ["Ga", 0.8333, 0.1667, 0.1111], ["N", 0.1667, 0.6667, 0.1248], ["N", 0.3333, 1.0, 0.1248], ["N", 0.1667, 0.1667, 0.1248], ["N", 0.3333, 0.5, 0.1248], ["N", 0.5, 0.8333, 0.1248], ["N", 0.5, 0.3333, 0.1248], ["N", 0.6667, 0.6667, 0.1248], ["N", 0.8333, 1.0, 0.1248], ["N", 0.6667, 0.1667, 0.1248], ["N", 0.8333, 0.5, 0.1248], ["N", 0.0, 0.8333, 0.1248], ["N", 1.0, 0.3333, 0.1248], ["Ga", 0.1667, 0.6667, 0.1667], ["Ga", 0.3333, 1.0, 0.1667], ["Ga", 0.1667, 0.1667, 0.1667], ["Ga", 0.3333, 0.5, 0.1667], ["Ga", 0.5, 0.8333, 0.1667], ["Ga", 0.5, 0.3333, 0.1667], ["Ga", 0.6667, 0.6667, 0.1667], ["Ga", 0.8333, 1.0, 0.1667], ["Ga", 0.6667, 0.1667, 0.1667], ["Ga", 0.8333, 0.5, 0.1667], ["Ga", 0.0, 0.8333, 0.1667], ["Ga", 1.0, 0.3333, 0.1667], ["N", 0.0, 0.5, 0.1804], ["N", 0.1667, 0.8333, 0.1804], ["N", 0.0, 0.0, 0.1804], ["N", 0.1667, 0.3333, 0.1804], ["N", 0.3333, 0.6667, 0.1804], ["N", 0.3333, 0.1667, 0.1804], ["N", 0.5, 0.5, 0.1804], ["N", 0.6667, 0.8333, 0.1804], ["N", 0.5, 0.0, 0.1804], ["N", 0.6667, 0.3333, 0.1804], ["N", 0.8333, 0.6667, 0.1804], ["N", 0.8333, 0.1667, 0.1804], ["Ga", 0.0, 0.5, 0.2222], ["Ga", 0.1667, 0.8333, 0.2222], ["Ga", 0.0, 0.0, 0.2222], ["Ga", 0.1667, 0.3333, 0.2222], ["Ga", 0.3333, 0.6667, 0.2222], ["Ga", 0.3333, 0.1667, 0.2222], ["Ga", 0.5, 0.5, 0.2222], ["Ga", 0.6667, 0.8333, 0.2222], ["Ga", 0.5, 0.0, 0.2222], ["Ga", 0.6667, 0.3333, 0.2222], ["Ga", 0.8333, 0.6667, 0.2222], ["Ga", 0.8333, 0.1667, 0.2222], ["N", 0.1667, 0.6667, 0.2359], ["N", 0.3333, 1.0, 0.2359], ["N", 0.1667, 0.1667, 0.2359], ["N", 0.3333, 0.5, 0.2359], ["N", 0.5, 0.8333, 0.2359], ["N", 0.5, 0.3333, 0.2359], ["N", 0.6667, 0.6667, 0.2359], ["N", 0.8333, 1.0, 0.2359], ["N", 0.6667, 0.1667, 0.2359], ["N", 0.8333, 0.5, 0.2359], ["N", 0.0, 0.8333, 0.2359], ["N", 1.0, 0.3333, 0.2359], ["H", 0.3333, 1.0, 0.2578], ["H", 0.1667, 0.1667, 0.2578], ["H", 0.3333, 0.5, 0.2578], ["H", 0.5, 0.8333, 0.2578], ["H", 0.6667, 0.6667, 0.2578], ["H", 0.6667, 0.1667, 0.2578], ["H", 0.8333, 0.5, 0.2578], ["H", 0.0, 0.8333, 0.2578], ["H", 1.0, 0.3333, 0.2578], ["O", 0.1686, 0.8249, 0.9594], ["O", 0.3484, 0.3987, 0.873], ["Nd", 0.5784, 0.894, 0.6596], ["O", 0.0063, 0.4617, 0.8388], ["P", 0.7907, 0.0336, 0.8101], ["O", 0.5662, 0.3857, 0.9102], ["O", 0.6699, 0.8516, 0.9648], ["O", 0.1465, 0.6312, 0.7453], ["O", 0.5168, 0.2231, 0.68], ["O", 0.5789, 0.6265, 0.8716], ["P", 0.1257, 0.0928, 0.7209], ["Nd", 0.7953, 0.0198, 0.745], ["O", 0.9065, 0.3489, 0.6976], ["O", 0.3502, 0.6071, 0.8526], ["Nd", 0.818, 0.496, 0.9295], ["O", 0.9953, 0.6545, 0.6938], ["O", 0.7446, 0.2452, 0.907], ["P", 0.6702, 0.7365, 0.7037], ["O", 0.7069, 0.1456, 0.7218], ["Nd", 0.8254, 0.3671, 0.8115], ["O", 0.0225, 0.5242, 0.9042], ["O", 0.1716, 0.5201, 0.7891], ["Nd", 0.1614, 0.3781, 0.8336], ["O", 0.4858, 0.0411, 0.6396], ["O", 0.7681, 0.4028, 0.732], ["O", 0.8424, 0.6528, 0.6398], ["Nd", 0.1733, 0.3958, 0.7454], ["O", 0.2076, 0.4368, 0.6983], ["O", 0.8289, 0.6846, 0.9588], ["Nd", 0.0415, 0.8977, 0.9314], ["O", 0.6481, 0.7554, 0.7379], ["Nd", 0.4204, 0.3046, 0.7801], ["P", 0.418, 0.5609, 0.875], ["O", 0.8781, 0.9869, 0.7923], ["Nd", 0.452, 0.9631, 0.815], ["O", 0.0021, 0.4915, 0.9601], ["O", 0.3459, 0.1734, 0.9585], ["O", 0.4529, 0.9321, 0.8695], ["Nd", 0.7108, 0.6785, 0.8267], ["O", 0.9114, 0.2987, 0.7512], ["P", 0.6617, 0.9751, 0.9519], ["O", 0.3587, 0.0905, 0.7996], ["Nd", 0.365, 0.3826, 0.6724], ["O", 0.5184, 0.4362, 0.8186], ["O", 0.9481, 0.7955, 0.8292], ["Nd", 0.7875, 0.4709, 0.6685], ["O", 0.9891, 0.5981, 0.7851], ["O", 0.0033, 0.0287, 0.6385], ["O", 0.5112, 0.4841, 0.6395], ["Nd", 0.7275, 0.0921, 0.8738], ["O", 0.5314, 0.9807, 0.9628], ["O", 0.6935, 0.0524, 0.7883], ["O", 0.5722, 0.7216, 0.7878], ["P", 0.1428, 0.6356, 0.7786], ["Nd", 0.0002, 0.6503, 0.8631], ["Nd", 0.0064, 0.8547, 0.6643], ["O", 0.2267, 0.8541, 0.8981], ["O", 0.0191, 0.1476, 0.7257], ["Nd", 0.2263, 0.6776, 0.9325], ["O", 0.8717, 0.6958, 0.9013], ["O", 0.7881, 0.1253, 0.64], ["O", 0.2071, 0.2722, 0.7929], ["P", 0.3267, 0.9531, 0.8752], ["O", 0.1804, 0.3479, 0.6406], ["O", 0.0205, 0.2522, 0.8816], ["Nd", 0.6528, 0.6845, 0.927], ["O", 0.4468, 0.5183, 0.7522], ["P", 0.4964, 0.1815, 0.6489], ["O", 0.2445, 0.779, 0.7908], ["Nd", 0.5461, 0.3395, 0.8607], ["O", 0.7518, 0.6602, 0.7022], ["O", 0.885, 0.1753, 0.8245], ["O", 0.6504, 0.9516, 0.9199], ["P", 0.8214, 0.301, 0.7255], ["Nd", 0.9728, 0.3031, 0.9315], ["O", 0.9766, 0.4728, 0.6415], ["O", 0.8948, 0.9931, 0.8846], ["O", 0.16, 0.8142, 0.6419], ["Nd", 0.3371, 0.346, 0.9303], ["O", 0.7747, 0.5041, 0.8433], ["Nd", 0.9845, 0.1994, 0.6658], ["O", 0.3835, 0.1058, 0.8842], ["O", 0.1378, 0.1311, 0.9049], ["O", 0.6744, 0.3166, 0.9622], ["O", 0.3655, 0.6715, 0.963], ["O", 0.1064, 0.1276, 0.8512], ["P", 0.5832, 0.6389, 0.7635], ["O", 0.2424, 0.9156, 0.8469], ["O", 0.363, 0.1791, 0.6377], ["O", 0.5287, 0.668, 0.6903], ["Nd", 0.9314, 0.6613, 0.7381], ["O", 0.6301, 0.1852, 0.8379], ["O", 0.6873, 0.8227, 0.6366], ["P", 0.0395, 0.1209, 0.8807], ["O", 0.7592, 0.8943, 0.697], ["O", 0.15, 0.1028, 0.6885], ["Nd", 0.1153, 0.9971, 0.8124], ["O", 0.1622, 0.3418, 0.9589], ["O", 0.3589, 0.7006, 0.6414], ["Nd", 0.5177, 0.16, 0.932], ["O", 0.7899, 0.1149, 0.9617], ["O", 0.632, 0.2981, 0.6341], ["O", 0.3978, 0.5934, 0.9064], ["O", 0.9875, 0.0126, 0.9609], ["O", 0.6955, 0.5985, 0.7688], ["O", 0.5178, 0.5145, 0.9591], ["Nd", 0.1644, 0.6039, 0.6701], ["O", 0.0534, 0.9399, 0.7315], ["O", 0.2587, 0.198, 0.7364], ["O", 0.6983, 0.9253, 0.8323]]}, "structure_after_r2scan": {"lattice_angstrom": [[9.567, 5.524, 0.0], [-9.567, 5.524, 0.0], [0.0, 0.0, 46.744]], "sites_fractional": [["Ga", 0.9961, 0.4937, 0.6019], ["Ga", 0.1649, 0.8276, 0.6028], ["Ga", 0.999, 0.0032, 0.6005], ["Ga", 0.169, 0.3355, 0.6015], ["Ga", 0.3383, 0.6711, 0.6027], ["Ga", 0.3325, 0.1678, 0.5978], ["Ga", 0.5021, 0.5011, 0.6019], ["Ga", 0.6749, 0.831, 0.5986], ["Ga", 0.4979, 0.0053, 0.598], ["Ga", 0.6645, 0.3329, 0.5952], ["Ga", 0.8313, 0.664, 0.6015], ["Ga", 0.8257, 0.158, 0.6016], ["N", 0.1659, 0.6619, 0.5881], ["N", 0.3284, 0.9969, 0.5867], ["N", 0.1679, 0.1694, 0.5866], ["N", 0.3352, 0.5037, 0.5878], ["N", 0.5039, 0.8389, 0.5878], ["N", 0.4977, 0.3338, 0.585], ["N", 0.6671, 0.6614, 0.5857], ["N", 0.835, 0.001, 0.5852], ["N", 0.666, 0.1655, 0.5853], ["N", 0.8346, 0.4992, 0.5865], ["N", 0.0003, 0.8334, 0.588], ["N", 0.9966, 0.3275, 0.5881], ["Ga", 0.1667, 0.6658, 0.5459], ["Ga", 0.3317, 0.9988, 0.5445], ["Ga", 0.1662, 0.1673, 0.5448], ["Ga", 0.3338, 0.5007, 0.5457], ["Ga", 0.5003, 0.8334, 0.5451], ["Ga", 0.4991, 0.3344, 0.5439], ["Ga", 0.6668, 0.6651, 0.5447], ["Ga", 0.834, 0.0006, 0.5444], ["Ga", 0.6675, 0.1659, 0.5439], ["Ga", 0.8351, 0.5015, 0.5446], ["Ga", 0.0, 0.8334, 0.5458], ["Ga", 0.9995, 0.3324, 0.5458], ["N", 0.0, 0.5, 0.531], ["N", 0.1667, 0.8333, 0.531], ["N", 0.0, 0.0, 0.531], ["N", 0.1667, 0.3333, 0.531], ["N", 0.3333, 0.6667, 0.531], ["N", 0.3333, 0.1667, 0.531], ["N", 0.5, 0.5, 0.531], ["N", 0.6667, 0.8333, 0.531], ["N", 0.5, 0.0, 0.531], ["N", 0.6667, 0.3333, 0.531], ["N", 0.8333, 0.6667, 0.531], ["N", 0.8333, 0.1667, 0.531], ["Ga", 0.0, 0.5, 0.4891], ["Ga", 0.1667, 0.8333, 0.4891], ["Ga", 0.0, 0.0, 0.4891], ["Ga", 0.1667, 0.3333, 0.4891], ["Ga", 0.3333, 0.6667, 0.4891], ["Ga", 0.3333, 0.1667, 0.4891], ["Ga", 0.5, 0.5, 0.4891], ["Ga", 0.6667, 0.8333, 0.4891], ["Ga", 0.5, 0.0, 0.4891], ["Ga", 0.6667, 0.3333, 0.4891], ["Ga", 0.8333, 0.6667, 0.4891], ["Ga", 0.8333, 0.1667, 0.4891], ["N", 0.1667, 0.6667, 0.4754], ["N", 0.3333, 1.0, 0.4754], ["N", 0.1667, 0.1667, 0.4754], ["N", 0.3333, 0.5, 0.4754], ["N", 0.5, 0.8333, 0.4754], ["N", 0.5, 0.3333, 0.4754], ["N", 0.6667, 0.6667, 0.4754], ["N", 0.8333, 1.0, 0.4754], ["N", 0.6667, 0.1667, 0.4754], ["N", 0.8333, 0.5, 0.4754], ["N", 0.0, 0.8333, 0.4754], ["N", 1.0, 0.3333, 0.4754], ["Ga", 0.1667, 0.6667, 0.4336], ["Ga", 0.3333, 1.0, 0.4336], ["Ga", 0.1667, 0.1667, 0.4336], ["Ga", 0.3333, 0.5, 0.4336], ["Ga", 0.5, 0.8333, 0.4336], ["Ga", 0.5, 0.3333, 0.4336], ["Ga", 0.6667, 0.6667, 0.4336], ["Ga", 0.8333, 1.0, 0.4336], ["Ga", 0.6667, 0.1667, 0.4336], ["Ga", 0.8333, 0.5, 0.4336], ["Ga", 0.0, 0.8333, 0.4336], ["Ga", 1.0, 0.3333, 0.4336], ["N", 0.0, 0.5, 0.4199], ["N", 0.1667, 0.8333, 0.4199], ["N", 0.0, 0.0, 0.4199], ["N", 0.1667, 0.3333, 0.4199], ["N", 0.3333, 0.6667, 0.4199], ["N", 0.3333, 0.1667, 0.4199], ["N", 0.5, 0.5, 0.4199], ["N", 0.6667, 0.8333, 0.4199], ["N", 0.5, 0.0, 0.4199], ["N", 0.6667, 0.3333, 0.4199], ["N", 0.8333, 0.6667, 0.4199], ["N", 0.8333, 0.1667, 0.4199], ["Ga", 0.0, 0.5, 0.378], ["Ga", 0.1667, 0.8333, 0.378], ["Ga", 0.0, 0.0, 0.378], ["Ga", 0.1667, 0.3333, 0.378], ["Ga", 0.3333, 0.6667, 0.378], ["Ga", 0.3333, 0.1667, 0.378], ["Ga", 0.5, 0.5, 0.378], ["Ga", 0.6667, 0.8333, 0.378], ["Ga", 0.5, 0.0, 0.378], ["Ga", 0.6667, 0.3333, 0.378], ["Ga", 0.8333, 0.6667, 0.378], ["Ga", 0.8333, 0.1667, 0.378], ["N", 0.1667, 0.6667, 0.3643], ["N", 0.3333, 1.0, 0.3643], ["N", 0.1667, 0.1667, 0.3643], ["N", 0.3333, 0.5, 0.3643], ["N", 0.5, 0.8333, 0.3643], ["N", 0.5, 0.3333, 0.3643], ["N", 0.6667, 0.6667, 0.3643], ["N", 0.8333, 1.0, 0.3643], ["N", 0.6667, 0.1667, 0.3643], ["N", 0.8333, 0.5, 0.3643], ["N", 0.0, 0.8333, 0.3643], ["N", 1.0, 0.3333, 0.3643], ["H", 0.3333, 1.0, 0.3425], ["H", 0.1667, 0.1667, 0.3425], ["H", 0.3333, 0.5, 0.3425], ["H", 0.5, 0.8333, 0.3425], ["H", 0.6667, 0.6667, 0.3425], ["H", 0.6667, 0.1667, 0.3425], ["H", 0.8333, 0.5, 0.3425], ["H", 0.0, 0.8333, 0.3425], ["H", 1.0, 0.3333, 0.3425], ["Ga", 0.9993, 0.5004, 0.9986], ["Ga", 0.1646, 0.8301, 0.9987], ["Ga", 0.9986, 0.0016, 0.999], ["Ga", 0.1641, 0.3328, 0.9973], ["Ga", 0.3354, 0.6642, 0.0001], ["Ga", 0.3327, 0.1683, 0.9978], ["Ga", 0.4966, 0.4985, 0.9986], ["Ga", 0.6653, 0.8318, 0.0038], ["Ga", 0.4988, 0.9964, 0.0035], ["Ga", 0.6697, 0.3371, 0.0011], ["Ga", 0.8321, 0.6694, 0.9981], ["Ga", 0.828, 0.1613, 0.002], ["N", 0.1666, 0.6652, 0.0133], ["N", 0.332, 0.9999, 0.0124], ["N", 0.1673, 0.1684, 0.0126], ["N", 0.3297, 0.4948, 0.0135], ["N", 0.4994, 0.8319, 0.0156], ["N", 0.4995, 0.3331, 0.0131], ["N", 0.6643, 0.6645, 0.0134], ["N", 0.8321, 0.9992, 0.0149], ["N", 0.6651, 0.1661, 0.0146], ["N", 0.8362, 0.5053, 0.0134], ["N", 0.9997, 0.8338, 0.0129], ["N", 0.9959, 0.3301, 0.0123], ["Ga", 0.1666, 0.6666, 0.0549], ["Ga", 0.3319, 0.0002, 0.0551], ["Ga", 0.1671, 0.1676, 0.0545], ["Ga", 0.3327, 0.4987, 0.055], ["Ga", 0.4992, 0.8324, 0.0567], ["Ga", 0.4993, 0.3333, 0.0549], ["Ga", 0.6664, 0.6651, 0.0554], ["Ga", 0.8342, 0.0002, 0.0563], ["Ga", 0.6669, 0.1673, 0.0562], ["Ga", 0.8346, 0.5017, 0.0551], ["Ga", 0.9997, 0.8331, 0.0547], ["Ga", 0.0006, 0.3337, 0.0549], ["N", 0.0, 0.5, 0.0693], ["N", 0.1667, 0.8333, 0.0693], ["N", 0.0, 0.0, 0.0693], ["N", 0.1667, 0.3333, 0.0693], ["N", 0.3333, 0.6667, 0.0693], ["N", 0.3333, 0.1667, 0.0693], ["N", 0.5, 0.5, 0.0693], ["N", 0.6667, 0.8333, 0.0693], ["N", 0.5, 0.0, 0.0693], ["N", 0.6667, 0.3333, 0.0693], ["N", 0.8333, 0.6667, 0.0693], ["N", 0.8333, 0.1667, 0.0693], ["Ga", 0.0, 0.5, 0.1111], ["Ga", 0.1667, 0.8333, 0.1111], ["Ga", 0.0, 0.0, 0.1111], ["Ga", 0.1667, 0.3333, 0.1111], ["Ga", 0.3333, 0.6667, 0.1111], ["Ga", 0.3333, 0.1667, 0.1111], ["Ga", 0.5, 0.5, 0.1111], ["Ga", 0.6667, 0.8333, 0.1111], ["Ga", 0.5, 0.0, 0.1111], ["Ga", 0.6667, 0.3333, 0.1111], ["Ga", 0.8333, 0.6667, 0.1111], ["Ga", 0.8333, 0.1667, 0.1111], ["N", 0.1667, 0.6667, 0.1248], ["N", 0.3333, 1.0, 0.1248], ["N", 0.1667, 0.1667, 0.1248], ["N", 0.3333, 0.5, 0.1248], ["N", 0.5, 0.8333, 0.1248], ["N", 0.5, 0.3333, 0.1248], ["N", 0.6667, 0.6667, 0.1248], ["N", 0.8333, 1.0, 0.1248], ["N", 0.6667, 0.1667, 0.1248], ["N", 0.8333, 0.5, 0.1248], ["N", 0.0, 0.8333, 0.1248], ["N", 1.0, 0.3333, 0.1248], ["Ga", 0.1667, 0.6667, 0.1667], ["Ga", 0.3333, 1.0, 0.1667], ["Ga", 0.1667, 0.1667, 0.1667], ["Ga", 0.3333, 0.5, 0.1667], ["Ga", 0.5, 0.8333, 0.1667], ["Ga", 0.5, 0.3333, 0.1667], ["Ga", 0.6667, 0.6667, 0.1667], ["Ga", 0.8333, 1.0, 0.1667], ["Ga", 0.6667, 0.1667, 0.1667], ["Ga", 0.8333, 0.5, 0.1667], ["Ga", 0.0, 0.8333, 0.1667], ["Ga", 1.0, 0.3333, 0.1667], ["N", 0.0, 0.5, 0.1804], ["N", 0.1667, 0.8333, 0.1804], ["N", 0.0, 0.0, 0.1804], ["N", 0.1667, 0.3333, 0.1804], ["N", 0.3333, 0.6667, 0.1804], ["N", 0.3333, 0.1667, 0.1804], ["N", 0.5, 0.5, 0.1804], ["N", 0.6667, 0.8333, 0.1804], ["N", 0.5, 0.0, 0.1804], ["N", 0.6667, 0.3333, 0.1804], ["N", 0.8333, 0.6667, 0.1804], ["N", 0.8333, 0.1667, 0.1804], ["Ga", 0.0, 0.5, 0.2222], ["Ga", 0.1667, 0.8333, 0.2222], ["Ga", 0.0, 0.0, 0.2222], ["Ga", 0.1667, 0.3333, 0.2222], ["Ga", 0.3333, 0.6667, 0.2222], ["Ga", 0.3333, 0.1667, 0.2222], ["Ga", 0.5, 0.5, 0.2222], ["Ga", 0.6667, 0.8333, 0.2222], ["Ga", 0.5, 0.0, 0.2222], ["Ga", 0.6667, 0.3333, 0.2222], ["Ga", 0.8333, 0.6667, 0.2222], ["Ga", 0.8333, 0.1667, 0.2222], ["N", 0.1667, 0.6667, 0.2359], ["N", 0.3333, 1.0, 0.2359], ["N", 0.1667, 0.1667, 0.2359], ["N", 0.3333, 0.5, 0.2359], ["N", 0.5, 0.8333, 0.2359], ["N", 0.5, 0.3333, 0.2359], ["N", 0.6667, 0.6667, 0.2359], ["N", 0.8333, 1.0, 0.2359], ["N", 0.6667, 0.1667, 0.2359], ["N", 0.8333, 0.5, 0.2359], ["N", 0.0, 0.8333, 0.2359], ["N", 1.0, 0.3333, 0.2359], ["H", 0.3333, 1.0, 0.2578], ["H", 0.1667, 0.1667, 0.2578], ["H", 0.3333, 0.5, 0.2578], ["H", 0.5, 0.8333, 0.2578], ["H", 0.6667, 0.6667, 0.2578], ["H", 0.6667, 0.1667, 0.2578], ["H", 0.8333, 0.5, 0.2578], ["H", 0.0, 0.8333, 0.2578], ["H", 1.0, 0.3333, 0.2578], ["O", 0.1616, 0.8221, 0.9591], ["O", 0.3658, 0.3922, 0.8717], ["Nd", 0.5789, 0.8909, 0.6593], ["O", 0.0155, 0.4824, 0.8399], ["P", 0.792, 0.0444, 0.8127], ["O", 0.576, 0.4037, 0.912], ["O", 0.6618, 0.8525, 0.9626], ["O", 0.1548, 0.6378, 0.7465], ["O", 0.5194, 0.2347, 0.6808], ["O", 0.5827, 0.6313, 0.8728], ["P", 0.1228, 0.0942, 0.725], ["Nd", 0.7906, 0.0398, 0.7479], ["O", 0.8843, 0.3196, 0.6957], ["O", 0.3485, 0.5939, 0.8531], ["Nd", 0.8236, 0.5059, 0.9278], ["O", 0.0034, 0.6554, 0.6931], ["O", 0.7442, 0.2559, 0.9054], ["P", 0.6872, 0.7701, 0.706], ["O", 0.6895, 0.1605, 0.729], ["Nd", 0.8246, 0.3853, 0.8153], ["O", 0.0198, 0.5301, 0.9037], ["O", 0.1657, 0.5102, 0.7891], ["Nd", 0.1564, 0.3874, 0.8342], ["O", 0.4936, 0.0479, 0.6415], ["O", 0.7866, 0.4278, 0.7277], ["O", 0.8403, 0.649, 0.6405], ["Nd", 0.171, 0.3963, 0.7451], ["O", 0.2077, 0.441, 0.6979], ["O", 0.8201, 0.6779, 0.9585], ["Nd", 0.038, 0.8938, 0.9315], ["O", 0.6593, 0.7782, 0.7403], ["Nd", 0.4127, 0.3115, 0.7814], ["P", 0.42, 0.5513, 0.8752], ["O", 0.8913, 0.0204, 0.7933], ["Nd", 0.4401, 0.9784, 0.8133], ["O", 0.0037, 0.4981, 0.959], ["O", 0.3439, 0.1766, 0.9578], ["O", 0.4437, 0.9238, 0.8648], ["Nd", 0.7149, 0.682, 0.8294], ["O", 0.9191, 0.3137, 0.7497], ["P", 0.655, 0.9784, 0.9502], ["O", 0.3393, 0.091, 0.7963], ["Nd", 0.3522, 0.3697, 0.6721], ["O", 0.5513, 0.4394, 0.8175], ["O", 0.9508, 0.8039, 0.8297], ["Nd", 0.7983, 0.4693, 0.6696], ["O", 0.9886, 0.596, 0.785], ["O", 0.0039, 0.0227, 0.6393], ["O", 0.5009, 0.485, 0.6403], ["Nd", 0.6967, 0.0838, 0.8736], ["O", 0.5301, 0.9916, 0.9624], ["O", 0.6798, 0.0436, 0.7918], ["O", 0.5954, 0.7203, 0.7906], ["P", 0.1432, 0.6322, 0.7798], ["Nd", 0.0078, 0.6672, 0.8635], ["Nd", 0.004, 0.8457, 0.6643], ["O", 0.2286, 0.8527, 0.8964], ["O", 0.0153, 0.1479, 0.73], ["Nd", 0.2146, 0.6783, 0.9328], ["O", 0.8775, 0.7093, 0.9017], ["O", 0.7891, 0.1213, 0.6403], ["O", 0.2077, 0.2783, 0.7955], ["P", 0.3319, 0.9604, 0.8749], ["O", 0.1729, 0.3357, 0.6414], ["O", 0.1017, 0.305, 0.8896], ["Nd", 0.6359, 0.6656, 0.9285], ["O", 0.4715, 0.5275, 0.7531], ["P", 0.5019, 0.1884, 0.65], ["O", 0.2471, 0.7688, 0.7943], ["Nd", 0.5569, 0.3454, 0.8624], ["O", 0.7908, 0.7182, 0.7036], ["O", 0.8711, 0.1905, 0.8271], ["O", 0.6322, 0.9557, 0.9183], ["P", 0.8183, 0.3074, 0.7254], ["Nd", 0.964, 0.3087, 0.9287], ["O", 0.9778, 0.4713, 0.6418], ["O", 0.8982, 0.0661, 0.8905], ["O", 0.1608, 0.8117, 0.6419], ["Nd", 0.3184, 0.3371, 0.9289], ["O", 0.7822, 0.5137, 0.8488], ["Nd", 0.9791, 0.1854, 0.667], ["O", 0.4102, 0.1084, 0.8879], ["O", 0.1407, 0.1065, 0.9022], ["O", 0.6929, 0.3352, 0.9627], ["O", 0.3604, 0.6753, 0.9623], ["O", 0.0858, 0.1423, 0.8513], ["P", 0.6079, 0.6504, 0.7641], ["O", 0.2493, 0.953, 0.8477], ["O", 0.3665, 0.182, 0.6384], ["O", 0.5476, 0.6899, 0.6919], ["Nd", 0.9454, 0.6733, 0.7386], ["O", 0.6183, 0.1922, 0.8382], ["O", 0.6915, 0.8207, 0.6365], ["P", 0.0543, 0.1485, 0.8833], ["O", 0.7555, 0.9293, 0.6995], ["O", 0.1276, 0.0822, 0.6922], ["Nd", 0.1096, 0.0166, 0.8133], ["O", 0.1511, 0.3337, 0.9574], ["O", 0.3615, 0.7063, 0.6419], ["Nd", 0.5302, 0.1838, 0.9341], ["O", 0.7884, 0.1163, 0.9595], ["O", 0.6371, 0.3057, 0.6351], ["O", 0.3921, 0.5756, 0.9067], ["O", 0.9823, 0.0049, 0.961], ["O", 0.7298, 0.6223, 0.7657], ["O", 0.4954, 0.5016, 0.9594], ["Nd", 0.1644, 0.6018, 0.6696], ["O", 0.0698, 0.953, 0.7401], ["O", 0.2614, 0.2191, 0.7357], ["O", 0.72, 0.9324, 0.8356]]}, "definitions": "The barrier for holes is the channel's valence edge less the insulator's, and that for electrons is the insulator's conduction edge less the channel's. By our own rule, the glass's valence edge passes over one filled level for every 20 anions, which in oxides usually puts it 0.2 to 0.7 eV under the highest, and with nitrogen can put it further. Its conduction edge passes over up to as many empty levels that are spread over fewer than ten atoms.", "run_times": ["r²SCAN and HSE06 on the channel's crystal in our DFT code (4 atoms): 11 s on 16 vCPUs (Intel Xeon).", "melt, quench and vibrations of the glass with PET-MAD, 6 runs (101 atoms): 1,680 to 4,231 s each on 4 vCPUs (AMD EPYC).", "r²SCAN relaxation of the glass in our DFT code, 6 runs (101 atoms): 338 to 724 s each on 16 vCPUs (Intel Xeon).", "levels of the glass in our DFT code, once with HSE06 and twice with dielectric-dependent PBE0, 6 runs (101 atoms): 313 to 523 s each on 16 vCPUs (Intel Xeon).", "melt and quench of the insulator on the channel with PET-MAD, 10 runs (278 atoms): 534 to 1,595 s each on 16 vCPUs (AMD EPYC, Intel Xeon).", "r²SCAN relaxation of the stack in our DFT code, 10 runs (368 atoms): 575 to 1,674 s each on 16 vCPUs (Intel Xeon)."]}